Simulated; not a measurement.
{"formula": "Na2MoO4", "space_group": "Fddd", "property": "spin–orbit splittings at the band edges", "method": {"name": "r²SCAN with spin–orbit coupling", "program": "dft", "known_error": "In our tests on 11 semiconductors with no atom heavier than tellurium, r²SCAN's split-off energies were typically 5% under the measured ones (in Carrier and Wei, arXiv:cond-mat/0403409), while its gaps are usually too narrow, and its spin splittings have had only one test against measurement (Sakano et al., arXiv:1205.3005)."}, "notes": ["The bands, and so the gap, were made self-consistent with spin–orbit coupling, with no atom moved.", "The crystal has an inversion, which with time reversal keeps every level twofold, so no band's spins are split.", "Coordinates of k are in the reciprocal axes of the conventional cell.", "The remaining notes are on the crystal's structure and ground state.", "A real form can lie above another if it is made at high pressure or temperature. DFT can also misrank two forms, as r²SCAN puts rutile above anatase, and hcp Co above bcc.", "In a wide-gap oxide of Ti, V, Nb, Ta, Mo or W, the gap in r²SCAN is typically 0 to 15% below the measured edge of absorption, by our tests."], "values": {"r²SCAN_gap_without_the_coupling_eV": 4.57, "r²SCAN_gap_with_the_coupling_eV": 4.57, "valence_top_at": "near k = (0.1, 0.29, 0)", "conduction_bottom_at": "Γ", "valence_spin_splitting_meV": 0, "valence_spin_splitting_coefficient_α_eV_Å": 0, "conduction_spin_splitting_meV": 0, "conduction_spin_splitting_coefficient_α_eV_Å": 0}, "measured": ["Measured on Na2MoO4 (Fd-3m): optical gap 4.57 eV (absorption edge from [F(R)hv]^2 plot, UV-Vis diffuse reflectance)."], "structure": {"origin_choice": 2, "cell": {"a": 6.388, "b": 10.332, "c": 12.662}, "sites": [["Na", "16f", 0.125, 0.444, 0.125], ["Mo", "8a", 0.125, 0.125, 0.125], ["O", "32h", 0.0322, 0.2708, 0.4524]], "relaxed_in": "r²SCAN", "starting_structure": "a calculated one from the Materials Project"}, "ground_state": {"method": "r²SCAN", "program": "dft", "energy_above_hull_meV_per_atom": 37, "magnetic_order": "none"}, "notes_on_the_results": {"notes": ["Without the coupling, neither edge is a threefold level that lies clear of the other bands, so no split-off energy is given.", "The remaining notes are on the crystal's structure and ground state.", "The crystal lies 37 meV per atom above another structure of this formula, a measured one (COD 2240655) in space group Fd-3m."]}, "run_times": {"this_property": ["r²SCAN+SOC single point with band energies (14 atoms, 45 k-points, with a search for the band edges over many further k-points): 10 s on 16 vCPUs (AMD EPYC)."]}}